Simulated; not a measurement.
{"formula": "Cs3K3SrI8", "space_group": "R-3m", "property": "relaxed structure and formation energy", "method": {"name": "r²SCAN+rVV10", "program": "our DFT code"}, "notes": ["A learned potential took the relaxation's first steps, and DFT finished it. No distortion of lower symmetry was looked for, except any that an order of spins or orbitals brings, so the crystal may be unstable against one.", "The values with spin–orbit coupling rest on a further run, with no atom moved. All the others leave it out. In our tests on six compounds, our DFT code and VASP differed by 0.01 eV per atom on average in the coupling's effect on the formation energy.", "The hull is built from a list of measured and predicted phases of these elements, in the same method. Most of those were relaxed by a learned potential and then loosely by DFT, which in a few left the potential's cell as it was.", "A label such as I1 counts that element's sites, in the structure's order.", "The formation energy is relative to bcc Cs, bcc K, fcc Sr (ferromagnetic in r²SCAN+rVV10, unlike the real metal; the moments lower that metal by about 8 meV per Sr atom) and solid I₂.", "Our list of phases has no other structure of this formula, so none was compared.", "The gap of a halide in r²SCAN+rVV10 is typically 25 to 35% too narrow, by our tests.", "With spin–orbit coupling a gap in r²SCAN+rVV10 is usually too narrow, so it needn't be nearer the real one than the gap without."], "values": {"formation_energy_eV_per_atom": -1.762, "energy_above_hull_meV_per_atom": 33, "cohesive_energy_eV_per_atom": 3.01, "band_gap_eV": 4.49, "gap_is_direct": true, "least_direct_gap_eV": 4.49, "density_g_per_cm3": 3.47, "volume_Å3_per_atom": 51.61, "magnetic_order": "none", "formation_energy_with_spin_orbit_eV_per_atom": -1.747, "band_gap_with_spin_orbit_eV": 4.18, "least_direct_gap_with_spin_orbit_eV": 4.18, "dimensions_of_bonding": 3, "is_polar": false, "nearest_neighbours_Å": {"Sr–I": 3.3, "K–I": 3.51, "Cs–I": 3.8}, "neighbours": {"Cs": "6 I (2 at 3.80 and 4 at 3.81 Å) [CsI₆ octahedron, angles 77 to 103°]", "K": "6 I (2 at 3.51 and 4 at 3.53 Å) [KI₆ octahedron, angles 82 to 98°]", "Sr": "6 I at 3.30 Å [SrI₆ octahedron]", "I1": "3 K at 3.51 Å and 3 Cs at 3.80 Å", "I2": "1 Sr at 3.30 Å, 2 K at 3.53 Å and 2 Cs at 3.81 Å"}, "lowest_mixture_of_other_formulas": [{"formula": "KI", "space_group": "Fm-3m", "share_of_atoms": 0.4, "formation_energy_eV_per_atom": -1.693, "structure_is_from": "the Materials Project"}, {"formula": "CsI", "space_group": "Pm-3m", "share_of_atoms": 0.333, "formation_energy_eV_per_atom": -1.802, "structure_is_from": "the Materials Project"}, {"formula": "CsSr2I5", "space_group": "P2_1/c", "share_of_atoms": 0.267, "formation_energy_eV_per_atom": -1.937, "structure_is_from": "the Materials Project"}], "energy_above_that_mixture_meV_per_atom": 33}, "structure": {"cell": {"a": 10.06, "c": 26.497}, "sites": [["Cs", "9d", 0.5, 0, 0.5], ["K", "9e", 0.5, 0, 0], ["Sr", "3a", 0, 0, 0], ["I", "6c", 0, 0, 0.2591], ["I", "18h", 0.1565, 0.8435, 0.0701]], "relaxed_in": "r²SCAN+rVV10", "before_relaxation": {"source": "a calculated one from the Alexandria database", "space_group": "R-3m", "cell": {"a": 10.344, "c": 26.83}, "sites": [["Cs", "9d", 0.5, 0, 0.5], ["K", "9e", 0.5, 0, 0], ["Sr", "3a", 0, 0, 0], ["I", "6c", 0, 0, 0.2584], ["I", "18h", 0.1538, 0.8462, 0.0697]]}}, "notes_on_the_results": {"notes": ["No moments survive from a start with parallel spins.", "The band gap is direct, at Γ."], "on_the_method": {"known_error": "On compounds with a large volume per atom in our tests, it missed measured formation enthalpies by 0.06 eV per atom and volumes by 1.7% on average. Its competing phases and elements may have used any of our builds. Put on one zero, their energies agreed within 0.13 meV per atom in nine of ten, but about one magnetic run in fifty ended in another state."}}, "run_times": {"relaxation_and_ground_state": ["The learned potential PET-MAD, first guess at the structure, which DFT may not use (15 atoms): 14 s on 4 vCPUs (AMD EPYC).", "Our DFT code, r²SCAN+rVV10 single point, 2 runs (15 atoms): 22 s (2×2×2 k-mesh) and 43 s (16 k-points, spin-polarised) on 4 vCPUs (Intel Xeon).", "Our DFT code, r²SCAN+rVV10 relaxation, 2 runs (15 atoms): 11 s (16 k-points, 5 steps) and 13 s (4×4×4 k-mesh, 2 steps) on 16 vCPUs (Intel Xeon).", "Our DFT code, r²SCAN+rVV10 single point with band energies (15 atoms, 16 k-points, bands at 13 k-points): 17 s on 16 vCPUs (Intel Xeon).", "Our DFT code, r²SCAN+rVV10 single point with band energies (15 atoms, 16 k-points, bands at 3 k-points): 25 s on 4 vCPUs (Intel Xeon).", "Our DFT code, r²SCAN+rVV10+SOC single point with band energies, 2 runs (15 atoms, 2×2×2 k-mesh): 25 s (bands at 6 k-points) and 26 s (with a search for the band edges over many further k-points) on 16 vCPUs (Intel Xeon).", "Together these used 31 vCPU-minutes."]}}